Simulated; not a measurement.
{"formula": "As2O5", "space_group": "P4_12_12", "property": "point defect", "of": {"defect": "Cl on O's site", "site": ["O", "8b", 0.1554, 0.264, 0.7692]}, "method": {"name": "HSE06 supercell at one k-point, with the atoms held where r²SCAN left them after a search in PBEsol, and corrected for its size", "program": "VASP 6.6.1, with our DFT code for the band gap and the permittivities, and pydefect 0.10.1 for the correction"}, "notes": ["Only the nearest neighbours are listed, so longer bonds may be left out.", "The remaining notes are on the crystal's structure and ground state.", "A measured crystal that otherwise matches it is reported with a distortion to a lower symmetry, which the calculated one lacks.", "The gap in r²SCAN is typically 20 to 30% too narrow, by our tests."], "caution": "Some of these results are doubtful; see the notes after them.", "structure": {"cell": {"a": 8.609, "c": 4.634}, "sites": [["As", "4a", 0.0978, 0.0978, 0], ["As", "4a", 0.7159, 0.7159, 0], ["O", "4a", 0.4444, 0.4444, 0], ["O", "8b", 0.0244, 0.7552, 0.6742], ["O", "8b", 0.1554, 0.264, 0.7692]], "relaxed_in": "r²SCAN", "starting_structure": "a measured one from the Crystallography Open Database"}, "values": {"host_band_gap_eV": 3.69, "stable_charges": null, "transition_levels": [{"charges": "+1/-1", "above_valence_band_eV": null, "below_conduction_band_eV": null}]}, "ground_state": {"method": "r²SCAN", "program": "our DFT code", "energy_above_hull_meV_per_atom": 0, "magnetic_order": "none"}, "notes_on_the_results": {"notes": ["Charges from +1 to −1 were calculated, in a supercell of 84 atoms whose images lie 9.8 Å apart. There, at one mean-value k-point, away from Γ, VASP relaxed 13 defect structures with PBEsol, and then, with r²SCAN, the best at each charge that the defect held. A relaxation stops, often at its first step in the second functional, once it is predicted to gain under 4 meV more in the first or 8 meV in the second, and that gain is counted. One that runs out of steps may have up to 50 meV left. The size correction (after Kumagai and Oba) uses a static permittivity of 8.1 to 10.7 by axis. Of three sites it is on the one that is lowest at a charge of +1, by 0.12 and 0.26 eV in PBEsol. Its other charges were started only there, and on another site its levels may differ.", "VASP then ran HSE06 on three of the defect's structures and on the perfect cell, with the atoms held. Those are the states that were stable in r²SCAN or might become so, and the hybrid hasn't tested any other charge. The valence-band top is the perfect cell's highest level, moved by r²SCAN's step from its k-point to the true top, and the gap of 3.7 eV is HSE06's by our DFT code.", "As the Fermi level rises through the gap, the defect's charge seems to go from +1 to −1. (+1/−1) isn't settled: at a charge of 0, the study in r²SCAN, with self-interaction taken out, traps its electron, and the hybrid binds it less than that study does, and by under 0.6 eV if at all, on a structure from that study. Whatever that state's energy, the charges +1 and −1 cross 3.25 eV above the valence-band top and 0.43 eV below the conduction-band bottom, so the donor level is at least that deep. The charge of −1 may not be stable at all, since the state at a charge of 0 may lie lower.", "Counting from the valence-band top, the study from r²SCAN's energies, in the same gap, has (+1/0) at 2.76 eV; (0/−1) unsettled at 3.57 eV. That study's energy at a charge of 0 isn't plain r²SCAN's, whose self-interaction tends to spread a carrier. The trapped electron's energy is taken from its orbital, as calculated in the same structure without that carrier. Not all of that study's levels are settled.", "At a charge of +1, it has 2 As at 2.12 to 2.51 Å and 2 O at 2.53 to 2.56 Å, where O had 2 As at 1.68 to 1.85 Å and 2 O at 2.44 to 2.57 Å, and lies 0.6 Å off the site. At a charge of −1, it has 2 As at 2.37 to 2.44 Å and 3 O at 2.58 to 2.74 Å, where O had 2 As at 1.68 to 1.85 Å and 3 O at 2.44 to 2.57 Å, and lies 0.9 Å off the site, and one O atom has moved 0.8 Å away from the defect's site.", "With self-interaction taken out, the study in r²SCAN traps an electron 0.92 eV from the conduction-band bottom, at a charge of 0. Methods can differ by half an eV or more on such a carrier, even on one structure.", "These further numbers aren't settled. A state at a charge of 0 isn't counted, since a carrier is bound less than in r²SCAN with its self-interaction taken out. If it is counted, then by HSE06's own states, at +1, 0 and −1, the metastable (+1/0) lies 0.21 eV below the conduction-band bottom.", "HSE06 often makes so wide a gap too narrow, by a few tenths of an eV or, in the widest, by over 2 eV, so levels may lie further from one edge or both than is given, and one just inside the true gap may be missed."], "on_the_method": {"known_error": "Twenty donors' levels were 0.13 eV from measured ones on average, but the eight deeper than 0.1 eV were 0.3 off and the worst 1.2."}}, "run_times": {"this_property": ["Our DFT code, r²SCAN single point (28 atoms, 24 k-points): 13 s on 4 vCPUs (AMD EPYC).", "Our DFT code, HSE06 single point (28 atoms, 45 k-points): 75 s on 16 vCPUs (AMD EPYC).", "Our DFT code, r²SCAN single point with band energies (28 atoms, 64 k-points, bands at 4 k-points): 26 s on 4 vCPUs (AMD EPYC).", "Our DFT code, r²SCAN DFPT Γ-point phonons, permittivity and Born charges with their ground state (28 atoms, 54 k-points, further k-points of its own for the field's response): 1.9 min on 16 vCPUs (AMD EPYC).", "pydefect, finite-size charge corrections, 18 runs: 2 to 4 s each on 4 vCPUs, summing to 44 s.", "Its runs, timed or not, include those on the perfect crystal, and the semilocal search for the defect's structures."]}}